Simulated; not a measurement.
{"formula": "Si", "space_group": "Fd-3m", "property": "the optical frequencies, with the atoms that move in each", "method": {"name": "lattice dynamics at Γ, starting from the crystal as relaxed in r²SCAN+rVV10", "program": "our DFT code", "run_in": "r²SCAN+rVV10", "as_run": ["Our DFT code calculated the vibrations at Γ from displacements in r²SCAN+rVV10, for the relaxed crystal."], "in_general": "The harmonic frequencies at the zone centre of the primitive cell are calculated in the ground state's own method and magnetic order, for a metal or an insulator. They leave out the longitudinal shift, anharmonicity and the rest of the zone, so they can't show that a crystal is stable. Against 15 or more crystals' measurements, r²SCAN's and HSE06's highest frequency was typically 2 or 3% off, more if soft. Our DFT code gives the force constants, or VASP the forces on displaced atoms, from which our own scripts take them. The scripts impose the crystal's symmetry and the acoustic sum rule, and find the modes."}, "notes": ["Our DFT code calculated the vibrations at Γ from displacements in r²SCAN+rVV10, for the relaxed crystal."], "values": {"lowest_optical_vibration_at_Γ_in_cm⁻¹": 521, "highest_vibration_at_Γ_without_the_longitudinal_shift_in_cm⁻¹": 521}, "structure": {"origin_choice": 2, "cell": {"a": 5.436}, "sites": [["Si", "8a", 0.125, 0.125, 0.125]], "relaxed_in": "r²SCAN+rVV10", "starting_structure": "a measured one from the Crystallography Open Database"}, "notes_on_the_results": {"notes": ["Optical vibrations at Γ in cm⁻¹: 521 (×3).", "The root mean square of all the frequencies at Γ, with the three acoustic ones as zero, is 368 cm⁻¹."]}, "run_times": {"this_calculation": ["Our DFT code, r²SCAN+rVV10 finite-difference Γ-point phonons with their ground state (2 atoms, 7×7×7 k-mesh): 5 s on 4 vCPUs (Intel Xeon)."]}}